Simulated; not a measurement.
{"formula": "CuPtAsS2", "space_group": "Cmc2_1", "property": "electric field gradients and quadrupole couplings", "method": {"name": "r²SCAN", "program": "dft", "known_error": "In our tests on 74 crystals, 83 quadrupole couplings of various elements lay typically 10% from the measured ones, and within 25% four times in five, though small ones can be far off."}, "notes": ["The gradients are for atoms at rest. Vzz is the tensor's principal value of largest size. A coupling is the size of eQVzz/h, for the isotope's tabulated quadrupole moment Q (Stone, IAEA, INDC(NDS)-0833, 2021). A site's number counts its element's sites in the structure's order.", "Spin–orbit coupling is left out, which can move the gradients at and beside Pt. In our tests it moved some heavy elements' by next to nothing, and Bi's in Bi₂Se₃ by over half.", "The remaining notes are on the crystal's structure and ground state.", "r²SCAN puts Cu's and Ag's filled d levels too high, so such a compound's gap is typically 0.6 to 1.1 eV too narrow, and can close."], "caution": "Some of these results are doubtful; see the notes after them.", "values": {"sites": {"Cu": {"Vzz_1e21_V_per_m2": 2.2, "asymmetry": 0.75, "Vzz_axis": "along a", "isotope": "63Cu", "quadrupole_coupling_size_MHz": 11.7, "highest_NQR_line_MHz": 6.38}, "Pt": {"Vzz_1e21_V_per_m2": null}, "As": {"Vzz_1e21_V_per_m2": 16.5, "asymmetry": 0.02, "isotope": "75As", "quadrupole_coupling_size_MHz": 124, "highest_NQR_line_MHz": 62.1}, "S1": {"Vzz_1e21_V_per_m2": -11.2, "asymmetry": 0.09, "isotope": "33S", "quadrupole_coupling_size_MHz": 18.8, "highest_NQR_line_MHz": 9.43}, "S2": {"Vzz_1e21_V_per_m2": -13.2, "asymmetry": 0.81, "isotope": "33S", "quadrupole_coupling_size_MHz": 22.1, "highest_NQR_line_MHz": 12.2}}}, "structure": {"cell": {"a": 3.767, "b": 15.83, "c": 5.87}, "sites": [["Cu", "4a", 0, 0.0514, 0], ["Pt", "4a", 0, 0.3236, -0.013], ["As", "4a", 0, 0.2673, 0.5964], ["S", "4a", 0, 0.0822, 0.3752], ["S", "4a", 0, 0.383, 0.3662]], "relaxed_in": "r²SCAN", "starting_structure": "a measured one from the Crystallography Open Database"}, "ground_state": {"method": "r²SCAN", "program": "dft", "energy_above_hull_meV_per_atom": 0, "magnetic_order": "none"}, "notes_on_the_results": {"notes": ["In 10²¹ V/m², Vzz comes out as −5.97 (asymmetry 0.69) at Pt. That isn't given as a value, since it's what is left of large parts that cancel, on which our codes have disagreed.", "By Löwdin's projections, Cu's d orbitals hold 9.73 electrons, and dxy + dx²−y² − (dxz + dyz)/2 − dz² is 0.00, with z along the axis of Vzz. These counts move charge from anions to cations, so they compare only between sites with like neighbours, and to about 0.03 electron. A positive imbalance makes Vzz more positive, but uneven p orbitals, which aren't counted, often outweigh it.", "At As, S1 and S2, a coarser mesh of k-points may change the gradient by up to a quarter, or by 0.04 × 10²¹ V/m² where it is small.", "Where the asymmetry is near 1, Vzz's sign and axis say little."]}, "run_times": {"this_property": ["r²SCAN single point with electric field gradients, 2 runs (10 atoms): 21 s (1,120 k-points) and 54 s (2,520 k-points) on 16 vCPUs.", "r²SCAN single point (10 atoms, 560 k-points): 32 s on 4 vCPUs (AMD EPYC).", "Together these used 22 vCPU-minutes."]}}